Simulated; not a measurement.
{"material": "amorphous SiO₂/largely crystalline HfO₂ with an oxide layer of 75% Pm and 25% Lu", "family": "dipole layers between amorphous silica and largely crystalline hafnia", "design": {"dopant": "Pm", "codopant": "Lu", "share": 25}, "added_cations_1e14_per_cm2": {"Lu": 1.81, "Pm": 5.44}, "method": "Learned potentials made this structure. NEP89 quenched the two films, and PET-MAD relaxed them, and then, with every mass set to 25 u, melted the middle of the stack at 5000 K, held it at 3200 K for 4.5 ps, cooled it to 1400 K in 9 ps and then to 100 K, and relaxed it. r²SCAN in our DFT code at 500 eV (PAW, Γ point, dipole correction) then relaxed it for up to 12 steps, towards 0.12 eV/Å. Atoms tagged 0 stayed where the potentials put them, and those tagged 2 moved as one body. The undoped stacks' and crystalline oxides' values were calculated beforehand in our DFT code, with the same PAW files. A threshold shift is the vacuum step of a blank, which is the same stack with a layer of HfO₂, less this stack's. The learned potential is poor for open 4f shells, so it melted La in place of Pm, and only the DFT relaxation tells the two apart. There Pm is trivalent, with its 4f electrons held in the core, so their levels are left out of the gap.", "check_against_measurements": "This method missed its check: for six elements, differences between mean shifts were 0.32 V off, where 0.25 was allowed and predicting no change gives 0.44. That supports a large change's direction, and not its size. The other quantities are unchecked. No measured shift was compared for Lu. No measured shift was compared for Pm.", "limits": "There is no silicon channel, gate metal or fixed charge, and the layer was put at the interface by hand. The potentials have no explicit long-range electrostatics. PET-MAD's energies favour large dipoles more than r²SCAN's do, so it probably exaggerates differences between layers. The slab's free faces can set its gap. The melt's height is fixed by an assumed volume for each oxide, which the added thickness mostly repeats.", "note": "This is one small glass. Its step scatters from glass to glass by 0.6 to 1.2 V, depending on the layer, so only the mean of many is a prediction. A state's shares are as our DFT code divides it among the atoms, and another division would give other shares.", "caution": "Some of these results are doubtful; see the notes after them.", "zero_of_the_shifts": "The blank only adds HfO₂ to HfO₂, which should shift nothing, yet its vacuum step lies 0.26 ± 0.05 V from that of the stack with no layer, for an unknown cause. So the zero of these shifts is unsure by about that much, and those from the blank were mostly more negative than the measured ones.", "threshold_shift_of_all_cells_V": {"mean": -0.465, "standard_error": 0.071, "cells": 128, "mean_from_the_stack_with_no_layer": -0.201}, "r2SCAN": {"vacuum_step_hafnia_less_silica_eV": -0.569, "slab_gap_eV": 4.173, "highest_filled_state_shares": {"O": 0.89, "Si": 0.01, "Hf": 0.01, "Pm": 0.03, "Lu": 0.06}, "lowest_empty_state_shares": {"O": 0.4, "Si": 0.01, "Hf": 0.59, "Pm": 0.0, "Lu": 0.0}, "threshold_shift_V": -1.039, "largest_force_left_eV_per_angstrom": 3.113, "dopants": {"Lu": {"effective_coordination_number": 4.91, "oxygen_bond_angstrom": 2.16, "share_of_its_oxygens_on_Si": 0.45, "share_of_its_oxygens_on_Hf": 0.45}, "Pm": {"effective_coordination_number": 5.49, "oxygen_bond_angstrom": 2.362, "share_of_its_oxygens_on_Si": 0.32, "share_of_its_oxygens_on_Hf": 0.6}}, "Si_O_Si_bridges": 43, "oxygens_on_one_Si": 10, "O_O_bonds": 0}, "structure_from_the_learned_potentials": {"cell_angstrom": [10.5, 10.5, 29.0], "elements": "O O O Si O Si O Si O O O Si Si O Si O Si O O Si O O O Si Si O O O Si Si O Si O Si O Si O Si O Si O O Si O Si O O O O Si O O O O O O O O O O Si O Si O Si O O O O O Si O Hf Hf O Hf O O O O O O Hf O Hf Hf O Hf O Hf O O O O O Hf Hf Hf O O Hf O Hf O O O O Hf Hf O O O Hf O O O Hf O O Hf O O O Hf O O O O O O Hf O Hf O O O Hf O O Hf O O Hf O O O Pm O O Pm Pm O Pm O O O Pm O Pm O Lu O O Lu", "tags": "11101001101000111110100100000011100101010110010010110101001111001000111022211212212212111122111211121212112121212212112221222121211121221212122111111111111111111111", "positions_angstrom": [[2.718, 5.77, 9.84], [3.173, 1.944, 10.993], [4.749, 0.295, 9.759], [3.048, 6.274, 8.347], [8.069, 1.461, 13.73], [3.704, 4.766, 5.882], [3.866, 1.414, 7.392], [3.389, 0.348, 10.689], [0.617, 8.491, 12.216], [5.513, 8.206, 5.267], [0.092, 4.97, 12.901], [8.765, 9.824, 6.2], [5.03, 0.634, 8.209], [2.208, 0.648, 5.444], [4.743, 7.379, 13.284], [5.111, 6.076, 14.107], [5.634, 7.119, 8.916], [8.489, 8.476, 11.551], [8.812, 1.845, 9.631], [8.962, 6.721, 6.391], [3.882, 4.321, 11.694], [8.94, 5.704, 7.671], [10.147, 10.12, 5.356], [3.885, 5.69, 10.943], [7.987, 1.631, 8.187], [7.657, 6.452, 5.421], [0.04, 3.918, 8.828], [5.44, 9.821, 7.318], [5.764, 9.775, 5.711], [8.961, 4.293, 8.468], [3.572, 10.164, 12.098], [7.12, 7.665, 11.474], [0.785, 1.417, 8.987], [3.611, 1.467, 5.792], [2.461, 5.691, 5.279], [6.858, 4.759, 10.828], [8.666, 0.412, 7.39], [9.785, 0.926, 13.872], [1.766, 6.825, 7.526], [0.922, 10.302, 9.011], [6.324, 6.992, 7.465], [7.94, 4.598, 9.663], [3.446, 2.89, 12.299], [6.371, 1.542, 8.26], [6.106, 6.777, 5.859], [9.613, 0.149, 12.368], [8.414, 3.063, 7.538], [5.112, 5.533, 5.456], [2.315, 10.058, 9.787], [1.471, 6.856, 5.917], [6.504, 7.969, 9.952], [10.257, 9.626, 9.928], [4.819, 0.511, 5.116], [5.958, 10.229, 14.176], [8.879, 8.308, 6.796], [0.244, 2.807, 11.254], [3.632, 4.993, 7.503], [3.628, 3.132, 5.47], [7.309, 6.06, 11.68], [0.865, 0.305, 14.239], [9.92, 9.284, 11.524], [6.443, 3.417, 11.483], [1.202, 9.896, 5.862], [1.726, 8.403, 5.382], [0.473, 3.454, 12.75], [1.096, 9.805, 7.466], [4.09, 7.516, 8.546], [7.354, 10.024, 5.383], [6.029, 8.14, 12.561], [5.389, 5.667, 9.973], [10.367, 2.5, 9.733], [10.402, 6.494, 5.649], [4.18, 9.396, 23.45], [9.437, 9.391, 23.463], [5.327, 0.643, 23.884], [2.864, 9.238, 19.666], [1.644, 4.098, 20.167], [0.4, 2.391, 22.066], [10.445, 7.798, 16.088], [5.652, 5.895, 22.066], [5.323, 4.146, 23.88], [4.093, 4.425, 19.534], [4.176, 5.893, 23.45], [8.183, 2.391, 21.88], [6.019, 0.643, 18.57], [1.518, 0.643, 22.348], [7.131, 0.648, 20.251], [0.306, 7.607, 18.008], [2.034, 2.618, 17.891], [8.352, 5.86, 19.638], [0.403, 9.393, 22.067], [8.178, 5.895, 21.879], [1.645, 5.953, 18.137], [7.0, 4.205, 20.204], [4.675, 2.087, 18.916], [1.513, 7.642, 22.344], [5.737, 3.968, 18.549], [2.889, 2.509, 19.699], [6.977, 7.542, 20.241], [2.887, 0.648, 23.823], [4.799, 9.819, 15.594], [0.08, 7.638, 23.878], [2.739, 5.9, 19.776], [5.322, 7.644, 23.881], [10.223, 2.534, 13.847], [9.698, 0.726, 19.988], [8.141, 0.644, 23.841], [5.809, 7.845, 18.608], [4.177, 2.393, 23.452], [2.16, 0.633, 20.077], [2.926, 5.89, 21.861], [9.544, 5.798, 17.842], [1.514, 4.141, 22.345], [2.932, 9.404, 21.863], [4.644, 9.704, 18.824], [5.658, 9.396, 22.071], [8.659, 2.391, 19.734], [7.95, 4.503, 15.481], [2.883, 4.144, 23.819], [9.435, 2.389, 23.462], [0.398, 5.89, 22.062], [9.376, 0.51, 15.508], [8.137, 7.644, 23.836], [6.768, 4.144, 22.362], [0.08, 4.14, 23.88], [5.159, 4.004, 16.609], [2.93, 2.391, 21.862], [3.27, 0.618, 15.833], [2.884, 7.645, 23.813], [9.508, 7.593, 19.708], [8.709, 9.511, 19.788], [4.462, 2.357, 13.417], [9.432, 5.889, 23.461], [7.918, 7.155, 15.026], [8.137, 4.142, 23.836], [8.187, 9.401, 21.88], [0.422, 4.144, 17.981], [0.084, 0.64, 23.883], [1.659, 7.663, 20.255], [6.772, 0.644, 22.365], [4.081, 7.36, 19.446], [5.657, 2.393, 22.072], [6.767, 7.644, 22.362], [5.64, 8.095, 16.566], [9.757, 9.473, 17.973], [1.876, 9.058, 17.971], [9.843, 5.78, 14.943], [7.16, 2.443, 18.284], [6.624, 5.915, 18.166], [0.804, 0.512, 16.972], [3.172, 2.976, 15.616], [6.182, 0.523, 16.604], [8.173, 9.046, 16.044], [2.076, 3.179, 13.138], [7.234, 9.355, 18.374], [9.74, 2.461, 17.8], [6.365, 1.142, 12.44], [3.835, 8.397, 14.214], [7.884, 2.386, 15.927], [0.915, 4.193, 16.063], [2.077, 9.396, 13.355], [9.551, 4.188, 19.808], [3.859, 6.947, 11.929], [6.382, 5.889, 15.75]]}, "structure_after_r2SCAN": {"cell_angstrom": [10.5, 10.5, 29.0], "elements": "O O O Si O Si O Si O O O Si Si O Si O Si O O Si O O O Si Si O O O Si Si O Si O Si O Si O Si O Si O O Si O Si O O O O Si O O O O O O O O O O Si O Si O Si O O O O O Si O Hf Hf O Hf O O O O O O Hf O Hf Hf O Hf O Hf O O O O O Hf Hf Hf O O Hf O Hf O O O O Hf Hf O O O Hf O O O Hf O O Hf O O O Hf O O O O O O Hf O Hf O O O Hf O O Hf O O Hf O O O Pm O O Pm Pm O Pm O O O Pm O Pm O Lu O O Lu", "tags": "11101001101000111110100100000011100101010110010010110101001111001000111022211212212212111122111211121212112121212212112221222121211121221212122111111111111111111111", "positions_angstrom": [[2.705, 5.814, 9.834], [3.298, 1.696, 11.041], [4.84, 0.201, 9.772], [3.048, 6.274, 8.347], [8.305, 1.299, 13.478], [3.704, 4.766, 5.882], [3.866, 1.414, 7.392], [3.449, 0.091, 10.736], [0.395, 8.277, 12.384], [5.513, 8.206, 5.267], [0.404, 5.028, 12.552], [8.765, 9.824, 6.2], [5.03, 0.634, 8.209], [2.208, 0.648, 5.444], [4.808, 7.399, 13.213], [5.343, 6.09, 13.92], [5.643, 7.194, 8.906], [8.425, 8.865, 11.497], [8.808, 1.844, 9.644], [8.962, 6.721, 6.391], [3.952, 4.179, 11.364], [8.94, 5.704, 7.671], [10.147, 10.12, 5.356], [3.896, 5.687, 10.906], [7.987, 1.631, 8.187], [7.657, 6.452, 5.421], [0.04, 3.918, 8.828], [5.44, 9.821, 7.318], [5.764, 9.775, 5.711], [8.961, 4.293, 8.468], [3.337, 9.75, 12.03], [7.177, 7.879, 11.369], [0.758, 1.361, 8.941], [3.611, 1.467, 5.792], [2.461, 5.691, 5.279], [6.97, 4.966, 10.847], [8.666, 0.412, 7.39], [10.094, 0.977, 13.678], [1.766, 6.825, 7.526], [1.0, 10.263, 9.005], [6.324, 6.992, 7.465], [7.906, 4.608, 9.612], [3.584, 2.821, 12.167], [6.371, 1.542, 8.26], [6.106, 6.777, 5.859], [10.051, 0.197, 12.203], [8.414, 3.063, 7.538], [5.112, 5.533, 5.456], [2.456, 10.036, 9.599], [1.471, 6.856, 5.917], [6.547, 8.108, 9.848], [10.409, 9.482, 9.915], [4.819, 0.511, 5.116], [5.749, 10.56, 13.626], [8.879, 8.308, 6.796], [0.408, 2.76, 11.161], [3.632, 4.993, 7.503], [3.628, 3.132, 5.47], [7.574, 6.302, 11.53], [1.155, 0.396, 14.13], [10.008, 9.268, 11.509], [6.656, 3.682, 11.662], [1.202, 9.896, 5.862], [1.726, 8.403, 5.382], [0.698, 3.493, 12.588], [1.096, 9.805, 7.466], [4.09, 7.516, 8.546], [7.354, 10.024, 5.383], [6.016, 8.188, 12.432], [5.456, 5.788, 10.012], [10.401, 2.475, 9.691], [10.402, 6.494, 5.649], [4.88, 9.6, 22.854], [10.136, 9.595, 22.866], [6.026, 0.847, 23.288], [3.469, 9.454, 19.086], [2.273, 4.328, 19.62], [1.1, 2.595, 21.47], [11.664, 7.971, 15.165], [6.352, 6.099, 21.469], [6.022, 4.35, 23.284], [4.694, 4.63, 18.965], [4.876, 6.096, 22.854], [8.882, 2.595, 21.284], [6.614, 0.846, 17.991], [2.217, 0.847, 21.752], [7.792, 0.874, 19.652], [0.995, 7.815, 17.209], [2.541, 2.881, 17.374], [9.019, 6.107, 19.019], [1.103, 9.596, 21.471], [8.877, 6.098, 21.283], [2.285, 6.153, 17.54], [7.674, 4.385, 19.613], [5.286, 2.284, 18.4], [2.212, 7.846, 21.748], [6.342, 4.159, 18.019], [3.489, 2.726, 19.127], [7.686, 7.777, 19.647], [3.586, 0.852, 23.227], [5.031, 10.055, 15.22], [0.779, 7.841, 23.282], [3.345, 6.112, 19.2], [6.022, 7.847, 23.285], [10.355, 2.62, 13.664], [10.334, 0.86, 19.119], [8.84, 0.847, 23.245], [6.401, 8.039, 18.053], [4.877, 2.596, 22.856], [2.777, 0.85, 19.522], [3.625, 6.093, 21.265], [10.165, 6.12, 17.116], [2.213, 4.345, 21.749], [3.631, 9.608, 21.267], [5.238, 9.914, 18.253], [6.357, 9.6, 21.475], [9.278, 2.583, 19.096], [8.537, 4.748, 14.957], [3.582, 4.348, 23.223], [10.134, 2.592, 22.866], [1.097, 6.094, 21.466], [9.697, 0.764, 15.322], [8.837, 7.847, 23.24], [7.468, 4.347, 21.766], [0.779, 4.344, 23.284], [5.779, 4.139, 16.12], [3.63, 2.594, 21.266], [3.598, 0.936, 15.618], [3.583, 7.849, 23.217], [10.231, 7.762, 19.109], [9.343, 9.616, 19.159], [4.718, 2.541, 13.253], [10.131, 6.093, 22.865], [8.503, 7.438, 14.633], [8.836, 4.346, 23.24], [8.886, 9.604, 21.284], [1.009, 4.4, 17.358], [0.783, 0.844, 23.287], [2.318, 7.868, 19.682], [7.472, 0.848, 21.769], [4.683, 7.573, 18.862], [6.356, 2.597, 21.476], [7.467, 7.848, 21.766], [6.214, 8.293, 16.064], [10.23, 9.425, 17.18], [2.422, 9.349, 17.426], [10.338, 6.082, 14.427], [7.753, 2.616, 17.68], [7.232, 6.117, 17.62], [1.212, 0.788, 16.561], [3.685, 3.272, 15.243], [6.667, 0.648, 15.996], [8.395, 9.406, 15.566], [2.257, 3.156, 13.04], [7.803, 9.571, 17.826], [10.289, 2.746, 17.168], [6.604, 1.418, 12.198], [4.02, 8.407, 14.224], [8.354, 2.659, 15.423], [1.5, 4.48, 15.464], [1.946, 9.049, 13.638], [10.174, 4.428, 19.136], [3.808, 6.862, 11.984], [6.959, 6.092, 15.282]]}, "notes_on_the_results": {"known_limit": "Where our DFT code holds a lanthanide's 4f shell in the core, it uses pslibrary's PAW files with an added f projector. That projector was set by agreement with VASP, so a repeat in VASP isn't wholly independent. "}, "run_times": ["melt and quench of 2 cells with the learned potential PET-MAD, 64 runs (164 atoms): 3,929 to 6,379 s each on 4 vCPUs (AMD EPYC).", "r²SCAN relaxation in our DFT code, 128 runs (164 atoms): 197 to 1,053 s each on 16 vCPUs (AMD EPYC, Intel Xeon).", "HSE06 single point in our DFT code, 4 runs (164 atoms): 778 to 956 s each on 16 vCPUs (AMD EPYC, Intel Xeon)."]}